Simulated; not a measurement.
{"formula": "C22H22MnN8O6S2", "space_group": "P-1", "property": "refractive index and optical absorption", "method": {"name": "r²SCAN+rVV10 by independent particles, moved to HSE06's gap, without excitons, local fields, phonons or spin–orbit coupling", "program": "dft", "known_error": "We have no test on magnets, and in our tests on 54 other crystals with direct gaps over 1.2 eV, it missed the refractive index measured below the gap by 3% on average."}, "notes": ["The onsets share the error of HSE06's gap. In our tests on eight chalcogenides of divalent manganese, HSE06 missed the measured gap by 0.3 eV on average, and was about 1 eV too narrow in the one oxide.", "Coordinates of k are in the reciprocal axes of the conventional cell.", "The remaining notes are on the crystal's structure and ground state.", "Without a U, the gap in r²SCAN+rVV10 of a compound with moments on an open d shell can be several times too narrow.", "r²SCAN+rVV10 can choose the wrong magnetic order, or give one to a crystal that really has none."], "caution": "Some of these results are doubtful; see the notes after them.", "structure": {"cell": {"a": 7.876, "b": 9.708, "c": 9.922, "alpha": 59.76, "beta": 85.48, "gamma": 75.18}, "sites": [["Mn", "1a", 0, 0, 0], ["C", "2i", 0.1416, 0.9438, 0.7111], ["C", "2i", 0.1656, 0.1766, 0.674], ["C", "2i", 0.1808, 0.2572, 0.0122], ["C", "2i", 0.1902, 0.0276, 0.5611], ["C", "2i", 0.2466, 0.6105, 0.621], ["C", "2i", 0.2595, 0.5973, 0.4892], ["C", "2i", 0.3381, 0.0087, 0.1537], ["C", "2i", 0.3959, 0.555, 0.7208], ["C", "2i", 0.4166, 0.1093, 0.1717], ["C", "2i", 0.4233, 0.5293, 0.4493], ["C", "2i", 0.4438, 0.5154, 0.3123], ["O", "2i", 0.1426, 0.4781, 0.2667], ["O", "2i", 0.1801, 0.7563, 0.1386], ["O", "2i", 0.3293, 0.5699, 0.0463], ["N", "2i", 0.1264, 0.0381, 0.7804], ["N", "2i", 0.1905, 0.1023, 0.0536], ["N", "2i", 0.2054, 0.1748, 0.5401], ["N", "2i", 0.315, 0.2659, 0.0812], ["H", "2i", 0.0816, 0.3639, 0.9326], ["H", "2i", 0.1181, 0.8227, 0.7747], ["H", "2i", 0.1644, 0.2796, 0.6889], ["H", "2i", 0.1196, 0.6618, 0.6497], ["H", "2i", 0.1435, 0.6401, 0.4139], ["H", "2i", 0.2175, 0.2757, 0.436], ["H", "2i", 0.2141, 0.9971, 0.4696], ["H", "2i", 0.3351, 0.3718, 0.0685], ["H", "2i", 0.3778, 0.877, 0.2038], ["H", "2i", 0.3855, 0.5666, 0.8242], ["H", "2i", 0.466, 0.9145, 0.7633], ["S", "2i", 0.2606, 0.5852, 0.1802]], "relaxed_in": "r²SCAN+rVV10", "starting_structure": "a measured one from the Crystallography Open Database"}, "values": {"refractive_index_at_long_wavelengths": 1.69, "electronic_permittivity": 2.85, "refractive_index_at_589_nm": 1.72, "refractive_index_at_589_nm_by_polarisation": {"at 47° from b": 1.65, "at 37° from a": 1.73, "at 14° from c": 1.78}, "birefringence_at_long_wavelengths": 0.114, "birefringence_at_589_nm": 0.13, "abbe_number": 30, "onset_of_direct_absorption_at_1_per_μm_eV": 3.6, "onset_above_band_gap_eV": 0.84, "onset_of_direct_absorption_at_10_per_μm_eV": 4.83, "direct_absorption_at_589_nm_per_μm": 0, "efficiency_of_an_ideal_solar_cell_0.5_μm_thick_by_direct_absorption_percent": 0.7}, "ground_state": {"method": "r²SCAN+rVV10", "program": "dft", "energy_above_hull_meV_per_atom": 211, "magnetic_order": "ferromagnetic", "kind_of_order_is_decided_in_this_method": false}, "notes_on_the_results": {"notes": ["Every transition is moved up by 1.55 eV, which makes the least direct gap 2.77 eV, as in HSE06. That is also its band gap, to within 0.02 eV.", "The transition across r²SCAN+rVV10's least direct gap, at the zone-boundary point k = (0, 0, 0.5), is forbidden or nearly so: its Kane energy 2|p|²/m is under 0.01 eV. The first transition at that point whose mean Kane energy is 1 eV or more lies 2.91 eV higher.", "Direct absorption that is under 1 per μm, but can still matter in a thick piece, begins at the least direct gap of 2.77 eV.", "Some polarisation reaches 1 per μm at 3.58 eV, but from 3.76 to 4.57 eV none does, and only at 4.80 eV do they all. The first polarisation lies at 55° from a and the last at 6° from b, 65° apart. In between, the strongest absorption falls back to 0.00 per μm, at 3.98 eV.", "Up to 10 eV, the mean ε₂, smoothed, has 5 peaks, of which the lowest in energy and the most prominent are 0.14 at 3.7 eV, 1.6 at 5.0 eV, 3.2 at 5.8 eV and 3.7 at 7.8 eV.", "Sunlight (AM1.5G) offers 3.4 mA/cm² above the band gap of 2.76 eV, of which a film 500 nm thick on a mirror, with no reflection at its front, absorbs 0.3. With only the radiative loss of a perfect absorber with that gap, a film's efficiency would be 0.7%. That is as uncertain as the absorption near the edge.", "The shift exceeds the gap that it corrects, so the strength of the absorption near the edge is uncertain. Where that absorption is strong, the index is uncertain too, even at long wavelengths. In a magnet one shift for all transitions is crude, and those within an ion's own shell, which colour many such crystals, are missing. Local fields would lower the index and the absorption most for light polarised perpendicular to its chains.", "A weaker band lies below the main absorption, and the onset at 1 per μm may be either's.", "The remaining notes are on the crystal's structure and ground state.", "The magnetic order is undecided, since the lowest states are too close to rank with confidence. The spins lie 7.9 Å or more apart and hardly couple, so they would be paramagnetic at all but the lowest temperatures."]}, "run_times": {"this_property": ["HSE06 single point with band energies (61 atoms, 12 k-points, bands at 6 k-points, spin-polarised): 62 s on 32 vCPUs (AMD EPYC).", "r²SCAN+rVV10 single point with independent-particle optics, 2 runs (61 atoms, 72 k-points, spin-polarised): 2.2 min (1 k-point for the optics, 79 empty bands) and 68 min (156 empty bands) on 16 vCPUs (AMD EPYC).", "Together these used 19 vCPU-hours."]}}